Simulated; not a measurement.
{"formula": "Ca2RhPdSn4", "space_group": "Amm2", "property": "Bader charges", "method": {"name": "r²SCAN, with Bader's analysis of the density", "program": "our DFT code", "known_error": "In our tests on over 100 crystals, our DFT code's and VASP's mean charges of an element differed by 0.01 e in the median, and by about 0.3 e at most, in perchlorates, where our DFT code's match a calculation with all the electrons."}, "notes": ["A Bader charge is not an oxidation state: in a salt it's usually smaller, and in an alloy it also counts how the atoms share the space.", "Our own script averages the atoms' charges, and gives any maximum of the density on a bond between two like atoms of a non-metal or metalloid to those atoms.", "Electrons between the atoms, as in an electride, count as an atom's unless the density has a maximum there.", "The values leave out spin–orbit coupling."], "values": {"mean_charges_e": {"Ca": 1.38, "Rh": -1.14, "Pd": -1.05, "Sn": -0.14}, "mean_basin_volumes_Å3": {"Ca": 14.3, "Rh": 23.3, "Pd": 23.1, "Sn": 26.6}}, "structure": {"cell": {"a": 7.496, "b": 4.399, "c": 11.013}, "sites": [["Ca", "2a", 0, 0, 0], ["Ca", "2b", 0.5, 0, 0.1345], ["Rh", "2a", 0, 0, 0.2744], ["Pd", "2b", 0.5, 0, 0.859], ["Sn", "4c", 0.2005, 0, 0.7108], ["Sn", "4c", 0.2935, 0, 0.4224]], "relaxed_in": "r²SCAN", "starting_structure": "a calculated one from the Open Quantum Materials Database"}, "ground_state": {"method": "r²SCAN", "program": "our DFT code", "energy_above_hull_meV_per_atom": 1, "magnetic_order": "none"}, "run_times": {"this_property": ["Our DFT code, r²SCAN single point with Bader charges (8 atoms, 540 k-points): 45 s on 4 vCPUs (AMD EPYC)."]}}